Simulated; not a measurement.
{"formula": "EuCdGeSe4", "space_group": "Ama2", "property": "the gap and the moments in a hybrid functional", "method": {"name": "a hybrid functional, starting from the crystal as relaxed in r²SCAN+rVV10", "program": "our DFT code", "settings": {"hybrid": "B3LYP"}, "run_in": "B3LYP", "as_run": ["Our DFT code calculated the crystal as relaxed in r²SCAN+rVV10, with no atom moved and in its magnetic order, in B3LYP, which has 20% exact exchange at every range, with parameters fitted to molecules."], "in_general": "Bands and any moments are made self-consistent in the hybrid from the ground state's magnetic order, with atoms held and without spin–orbit coupling. The less a crystal screens, the more exact exchange it needs. In our tests against 125 nonmagnetic solids' measured gaps, HSE06 was mostly nearer where PBE0 gave under 5 eV, which averaged 0.5 too wide. PBE0 was nearer above. Beyond 6.5 eV both fell short. Our DFT code gives the levels and the moments, and our own scripts find the band edges among them.", "caveats": ["With divalent europium a hybrid's gap can depend on the code. In HSE06, on the same structures of 18 such crystals, VASP's gap was 6 to about 75% narrower than that of our DFT code, with a median of 13%. The difference was mostly about 0.2 eV, so it matters most in narrow gaps. Our DFT code is probably nearer to HSE06's own result, since its all-electron and PAW gaps agreed within 3% in three such crystals, though no independent code has confirmed that."]}, "notes": ["Our DFT code calculated the crystal as relaxed in r²SCAN+rVV10, with no atom moved and in its magnetic order, in B3LYP, which has 20% exact exchange at every range, with parameters fitted to molecules."], "structure": {"cell": {"a": 10.652, "b": 10.514, "c": 6.694}, "sites": [["Eu", "4a", 0, 0, 0], ["Cd", "4b", 0.25, 0.1705, 0.4407], ["Ge", "4b", 0.25, 0.282, 0.9879], ["Se", "4b", 0.25, 0.0869, 0.8042], ["Se", "4b", 0.25, 0.4388, 0.74], ["Se", "8c", 0.0714, 0.2711, 0.2011]], "relaxed_in": "r²SCAN+rVV10", "starting_structure": "a measured one from the Crystallography Open Database"}, "values": {"band_gap_by_B3LYP_in_eV": 1.71}, "notes_on_the_results": {"notes": ["Band gap (B3LYP): 1.71 eV, direct. That is in the zone of the magnetic cell, which is twice as large as the crystal's primitive cell and folds its bands. r²SCAN+rVV10's own gap is 0.16 eV, and direct. With divalent europium this gap depends on the code: VASP's is usually narrower than our DFT code's.", "Moments in B3LYP: Eu 6.91 (6.85 before) μB, with a net moment of 0.00 μB per formula unit."]}, "run_times": {"this_calculation": ["Our DFT code, B3LYP single point (28 atoms, 9 k-points, spin-polarised): 43 s on 32 vCPUs (AMD EPYC).", "Our DFT code, B3LYP single point with band energies, 2 runs (28 atoms, 9 k-points, bands at 5 k-points, spin-polarised): 1.9 to 2.1 min each on 32 vCPUs (AMD EPYC).", "Together these used 2.5 vCPU-hours."]}}